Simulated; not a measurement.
{"formula": "HfMnAl2", "space_group": "P4/mmm", "property": "relaxed structure and formation energy", "method": {"name": "r²SCAN", "program": "dft", "known_error": "On magnetic metals in our tests, it missed measured formation enthalpies by 0.08 eV per atom and volumes by 2% on average. Its competing phases and elements may have used any of our builds. Put on one zero, their energies agreed within 0.13 meV per atom in nine of ten, but about one magnetic run in fifty ended in another state."}, "notes": ["A learned potential took the relaxation's first steps, and DFT finished it. No distortion of lower symmetry was looked for, except any that an order of spins or orbitals brings, so the crystal may be unstable against one.", "The values with spin–orbit coupling rest on a further run, with no atom moved and the spins started along c. All the others leave it out.", "The hull is built from a list of measured and predicted phases of these elements, in the same method. Most of those were relaxed by a learned potential and then loosely by DFT, which in a few left the potential's cell as it was.", "In our tests the cohesive energies of 22 transition metals missed by 0.4 eV per atom on average, and a compound carries its elements' errors in proportion.", "The states at the Fermi level are averaged over about 0.1 eV.", "The formation energy is relative to hcp Hf, antiferromagnetic δ-Mn (lower in r²SCAN than its usual form) and fcc Al.", "Our list of phases has no other structure of this formula, so none was compared.", "r²SCAN can give a metal moments that are too large, or that the real one lacks, and can choose the wrong order."], "caution": "Some of these results are doubtful; see the notes after them.", "structure": {"cell": {"a": 4.078, "c": 4.002}, "sites": [["Hf", "1a", 0, 0, 0], ["Mn", "1c", 0.5, 0.5, 0], ["Al", "2e", 0, 0.5, 0.5]], "relaxed_in": "r²SCAN", "before_relaxation": {"source": "a calculated one from the Alexandria database", "space_group": "P4/mmm", "cell": {"a": 3.997, "c": 4.1}, "sites": [["Hf", "1a", 0, 0, 0], ["Mn", "1c", 0.5, 0.5, 0], ["Al", "2e", 0, 0.5, 0.5]]}}, "values": {"formation_energy_eV_per_atom": -0.365, "energy_above_hull_meV_per_atom": 83, "cohesive_energy_eV_per_atom": 4.56, "band_gap_eV": 0.0, "states_at_fermi_level_per_eV_per_atom": 0.37, "unenhanced_sommerfeld_coefficient_mJ_per_K2_per_mol_of_atoms": 0.87, "density_g_per_cm3": 7.17, "volume_Å3_per_atom": 16.64, "magnetic_order": "antiferromagnetic", "kind_of_order_is_decided_in_this_method": true, "net_moment_μB_per_formula_unit": 0.0, "formation_energy_with_spin_orbit_eV_per_atom": -0.365, "band_gap_with_spin_orbit_eV": 0.0, "states_at_fermi_level_with_spin_orbit_per_eV_per_atom": 0.37, "dimensions_of_bonding": 3, "is_polar": false, "nearest_neighbours_Å": {"Hf–Al": 2.86, "Mn–Al": 2.86}, "neighbours": {"Hf": "8 Al at 2.86 Å and 4 Mn at 2.88 Å [cuboctahedron]", "Mn": "8 Al at 2.86 Å and 4 Hf at 2.88 Å [cuboctahedron]", "Al": "4 Hf at 2.86 Å, 4 Mn at 2.86 Å and 4 Al at 2.88 Å [cuboctahedron]"}, "lowest_mixture_of_other_formulas": [{"formula": "Hf2MnAl3", "space_group": "P6_3/mmc", "share_of_atoms": 0.75, "formation_energy_eV_per_atom": -0.489, "structure_is_from": "Alexandria"}, {"formula": "MnAl", "space_group": "P4/mmm", "share_of_atoms": 0.25, "formation_energy_eV_per_atom": -0.324, "structure_is_from": "the Materials Project"}], "energy_above_that_mixture_meV_per_atom": 83}, "notes_on_the_results": {"notes": ["In its magnetic order, a distortion strains the crystal by up to 0.3%, which is averaged out in the structure that is given."]}, "run_times": {"relaxation_and_ground_state": ["The learned potential PET-OMat, first guess at the structure, which DFT may not use (4 atoms): 6 s on 4 vCPUs (AMD EPYC).", "r²SCAN single point, 9 runs (spin-polarised): from 8 s (4 atoms, 128 k-points) to 22 s (8 atoms, 216 k-points, light settings) on 4 vCPUs (Intel Xeon), summing to 2.1 min.", "r²SCAN single point, 2 runs (spin-polarised): 9 s (16 atoms, 144 k-points, light settings) and 32 s (8 atoms, 1,728 k-points) on 16 vCPUs (Intel Xeon).", "r²SCAN relaxation (4 atoms, 588 k-points, spin-polarised, 6 steps): 24 s on 4 vCPUs (Intel Xeon).", "r²SCAN relaxation, 5 runs (spin-polarised): from 10 s (8 atoms, 300 k-points, 5 steps) to 34 s (8 atoms, 1,728 k-points, 4 steps) on 16 vCPUs (Intel Xeon), summing to 1.7 min.", "r²SCAN single point with band energies (8 atoms, 1,728 k-points, bands at 262 k-points, spin-polarised): 37 s on 16 vCPUs (Intel Xeon).", "r²SCAN single point with density of states (8 atoms, 128 k-points, 1,024-point k-mesh for the density of states, spin-polarised): 9 s on 16 vCPUs (Intel Xeon).", "r²SCAN+SOC single point with density of states (8 atoms, 128 k-points, 1,024-point k-mesh for the density of states): 39 s on 16 vCPUs (Intel Xeon).", "Together these used 72 vCPU-minutes."]}}